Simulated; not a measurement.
{"fragment": "CH2CHCCH", "formula": "C4H4", "face": "Ru(10-11)", "about": "Part of a network of reactions for the thermal atomic layer deposition of Ru on itself. The slab was cut from the crystal at rev-vdW-DF2's lattice (a = 2.711, c = 4.276 Å), and is 6.5 Å thick, with its lowest 50% of atoms held. In rev-vdW-DF2 its surface energy is 10% above that of the lowest face that was tried, (0001). In rev-vdW-DF2's tests of this slab with Cl, CO and an adatom, a finer k-mesh than the energies' moved an energy of adsorption by up to 0.02 eV (1.0%), a wider cell (where the site was the same) by 0.008 eV (0.4%), and more held layers by 0.09 eV (4.8%), where the percentages are of those energies' mean size.", "method": "Plane-wave PAW DFT. rev-vdW-DF2 made the structures and vibrations, from starts that learned potentials proposed, and r²SCAN+rVV10, optB88-vdW and RPBE are single points on those structures. optB88-vdW is close kin to rev-vdW-DF2, so their agreement shows little, and RPBE has no dispersion, so it binds large fragments too weakly. A star marks what is adsorbed. Each fragment is alone in its cell on a clean face, where a film that grows is crowded and rough. Energies are electronic, with no zero-point energy unless they say so. The slab is Ru56, with its lowest 28 atoms held, in a cell of 0.93 nm² by 22.5 Å, with a dipole correction. Its k-mesh is 2×2 shifted for structures and 3×3 for energies, which are extrapolated from a Gaussian smearing of 0.2 eV. Each energy had a search for lower electronic states. rev-vdW-DF2's also tested for a magnet, and the other methods have spin only where it found one. Free molecules and solids were relaxed in rev-vdW-DF2 too, in cells and meshes of their own, and each method has one cutoff for them and the slab. Atoms count as bonded within 1.22 times the sum of their covalent radii plus 0.1 Å, and hollows of different stacking aren't told apart. Wavenumbers are with the slab held still, so by the reduced mass the stretch of a bond to one of its atoms is too low, by up to about half where that atom is much the lighter.", "search": "The learned potential PET-MAD relaxed 112 starts, which were made by docking it at random sites. It then tried 64 changes to the lowest. Another learned potential relaxed 144 more starts. DFT relaxed 5 of the proposed structures.", "known_errors": ["Against 9 binding energies of H, O and small molecules on Ru, Rh and Ir, derived from measurements, the mean absolute error was 0.33 eV (29% of the mean size) in rev-vdW-DF2, 0.49 (43%) in r²SCAN+rVV10, 0.33 (29%) in optB88-vdW and 0.29 (25%) in RPBE. In rev-vdW-DF2, all of them were too strong. RPBE's error is mostly that of NH₃ and two alkanes, which it binds too weakly or not at all. In rev-vdW-DF2, 7 differences between them of over 0.2 eV (0.61 on average) were 25% off, and 100% had the right sign. So rev-vdW-DF2 missed our pass mark (0.2 eV and 25%, with differences under 50% off and 85% right in sign). Trends between faces are barely tested. No measured case had a halogen, a precursor or a large ligand, or was on Mo or a compound.", "A random 75 early fragments were searched again, about three times as hard and from another seed. In rev-vdW-DF2 that found a state over 0.1 eV lower (3% of a mean formation energy) in 6 of them, by at most 0.8 eV. The larger ones among them had had about 50 to 65 starts on PET-MAD, where later ones have 112."], "first_starts_that_became_something_else_on_PET-MAD": {"CH2CCCH* + H*": 3, "CHCH2CCH*": 1}, "adsorption_energy_eV": {"reaction": "CH2CHCCH(g) → CH2CHCCH*", "rev-vdW-DF2": -4.24, "r²SCAN+rVV10": -4.65, "optB88-vdW": -3.97, "RPBE": -2.78, "range": "1.87 eV, 48% of their mean size (0.68 eV without RPBE)", "signs": "agree"}, "formation_energy_eV": {"reaction": "4 CH4(g) → CH2CHCCH* + 6 H2(g)", "rev-vdW-DF2": 2.66, "r²SCAN+rVV10": 2.98, "optB88-vdW": 2.83, "RPBE": 4.34, "range": "1.68 eV, 52% of their mean size (0.32 eV without RPBE)", "signs": "agree"}, "desorption": {"about": "Whole, by detailed balance with an ideal gas, assuming that every collision sticks with no barrier, on 15 sites a nm². It may react sooner. The adsorbate's atoms vibrate harmonically on a rigid slab, with imaginary modes and those under 50 cm⁻¹ raised to that, which understates the entropy of what is loosely bound.", "°C": [200, 300, 400], "rev-vdW-DF2_zero_point_change_on_adsorbing_eV": -0.03, "free_energy_of_adsorption_at_10_Pa_eV": {"rev-vdW-DF2": [-2.85, -2.55, -2.25], "r²SCAN+rVV10": [-3.26, -2.96, -2.66], "optB88-vdW": [-2.57, -2.27, -1.97], "RPBE": [-1.39, -1.09, -0.79]}, "log10_rate_constant_per_s": {"rev-vdW-DF2": [-26.3, -18.4, -12.9], "r²SCAN+rVV10": [-30.7, -22.0, -15.9], "optB88-vdW": [-23.4, -16.0, -10.8], "RPBE": [-10.8, -5.6, -2.0], "range": [19.9, 16.4, 13.9], "range_without_RPBE": [7.3, 6.0, 5.1]}}, "in_rev-vdW-DF2": {"bonded": "C to 2 Ru (×3); C to 1 Ru", "bonds_to_the_slab_Å": {"C1–Ru(s)": [2.05, 2.12], "C3–Ru(s)": [2.11, 2.16], "C4–Ru(s)": [2.21], "C6–Ru(s)": [2.17, 2.44]}, "own_bonds_Å": {"C1–H2": 1.1, "C1–C3": 1.43, "C3–C4": 1.43, "C4–H5": 1.1, "C4–C6": 1.46, "C6–H7": 1.11, "C6–H8": 1.14}, "bader_charge_e": -0.78, "bader_charges_e": {"C1": -0.34, "H2": 0.06, "C3": -0.27, "C4": -0.09, "H5": 0.04, "C6": -0.26, "H7": 0.04, "H8": 0.04}, "work_function_eV": {"clean": 5.2, "with_it": 4.63}, "d_band_centre_of_the_bonded_atoms_when_clean_eV": -1.38, "largest_move_of_a_slab_atom_Å": 0.12, "wavenumbers_cm-1": "158 170 295 342 362 368 405 467 505 578 633 812 906 960 1009 1068 1094 1227 1309 1371 2554 2902 2948 3004", "poses_and_their_eV_above_it_on_the_structures_mesh": [["C to 2 Ru (×3); C to 1 Ru", 0.0], ["C to 2 Ru (×2); C to 1 Ru (×2)", 0.05], ["C to 2 Ru (×4); H to 1 Ru", 0.05], ["C to 3 Ru; C to 2 Ru (×2); C to 1 Ru", 0.06]], "structure_Å": "C1 0.00 0.00 1.44; H2 -0.50 0.01 2.42; C3 1.42 0.13 1.32; C4 2.23 1.16 1.90; H5 1.73 1.91 2.52; C6 3.68 1.19 1.81; H7 4.17 2.03 2.35; H8 4.24 0.24 2.10; Ru(s) -0.68 1.47 0.07; Ru(s) -0.68 -1.37 0.07; Ru(s) 1.99 1.46 -0.28; Ru(s) 2.01 -1.24 -0.18; Ru(s) 4.27 2.78 0.05; Ru(s) 4.31 0.09 0.04"}, "run_times": ["a search for a fragment's poses with the learned potential PET-MAD (64 atoms): 386 s on 16 vCPUs (AMD EPYC).", "relaxations with a learned potential, and not DFT (64 atoms): 21 s on one shared H100.", "rev-vdW-DF2 relaxation of a slab, 6 runs (56 to 64 atoms): 27 to 139 s each on 16 vCPUs (AMD EPYC, Intel Xeon).", "rev-vdW-DF2 single point on a slab, with a search for lower electronic states, 4 runs (56 to 64 atoms): 19 to 687 s each on 16 vCPUs (AMD EPYC, Intel Xeon).", "r²SCAN+rVV10 single point on a slab, with a search for lower electronic states, 2 runs (56 to 64 atoms): 123 to 134 s each on 16 vCPUs (AMD EPYC).", "optB88-vdW single point on a slab, with a search for lower electronic states, 2 runs (56 to 64 atoms): 36 to 45 s each on 16 vCPUs (AMD EPYC).", "RPBE single point on a slab, with a search for lower electronic states, 2 runs (56 to 64 atoms): 62 to 65 s each on 16 vCPUs (Intel Xeon).", "rev-vdW-DF2 force constants of an adsorbate by finite differences in the DFT code, 2 runs (64 atoms): 243 to 851 s each on 16 vCPUs (AMD EPYC, Intel Xeon)."]}